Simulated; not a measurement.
{"formula": "Y3Al5O12", "space_group": "Ia-3d", "property": "a dopant's or impurity's charge states, levels and formation energy", "of": {"defect": "V on Al's site", "site": ["Al", "16a", 0, 0, 0]}, "series": ["Guests on Al's site in Y3Al5O12 (Ia-3d)", "V on Al's site in different crystals"], "results": {"r²SCAN": {"method": {"name": "r²SCAN supercell at one k-point, searched from several starting structures in PBEsol, corrected for its size, and set against HSE06's band edges, with the energies of the states that are stable or nearly so from a larger supercell of 160 atoms", "program": "VASP 6.6.1 for the supercells and the alignment of the band edges, and our DFT code for the host's permittivities, gap in HSE06 and competing phases, with our own scripts for the search, the relaxations and the size correction", "known_error": "As it's run here, against 45 measured levels of 3d metals on a site (19 in Si or Ge), this method was 0.21 eV off on average, or 17% of the gap (101% at worst), and mostly too high, where guessing mid-gap is 24% off. Any that it didn't find in the gap (8) count as at its edge. That missed our pass mark, since it often mistook the change from one guest to another. As it's run here, 30 levels of 3d metals were 0.19 eV from measured ones on average, or 22% of their mean depth, and mostly too high. Any that it didn't find in the gap (1) count as at its edge. The tests of the method as it's run here weren't blind: the calculation, and our rules for which values count, were refined after results on those cases had been seen, though nothing was fitted to them. With earlier builds and no larger supercell, a blind test passed our mark on 28 levels of Ti to Cu, nearly all in tetrahedral semiconductors, whose depths were 0.18 eV from measured ones on average (21% of the mean depth), though both in gaps of over 3.5 eV were 0.8 eV too high. Formation energies were checked only for 8 interstitial 3d metals in Si, and were 0.43 eV (16%) from measured ones on average, and mostly too low.", "formation_energies": "They are VASP's, all lowered by 0.23 eV, which is our DFT code's difference from it on single points at a charge of +1, each with its own elements. That is because VASP's PAW files here are lighter."}, "values": {"host_band_gap_in_HSE06_eV": 6.25, "stable_charges": [2, 1, 0, -1], "transition_levels": [{"charges": "+2/+1", "above_valence_band_eV": 1.88, "below_conduction_band_eV": 4.37}, {"charges": "+1/0", "above_valence_band_eV": 3.19, "below_conduction_band_eV": 3.06}, {"charges": "0/-1", "above_valence_band_eV": 5.02, "below_conduction_band_eV": 1.23}], "formation_energy_with_fermi_level_at_valence_band_top_eV": {"+2": -5.04, "+1": -3.15, "0": 0.04, "-1": 5.06, "-2": 11.64}, "formation_energy_with_fermi_level_in_mid_gap_eV": -0.03, "growth_for_these_energies": {"favours_the_defect": "most", "chemical_potentials_from_elements_at_0_K_eV": {"V": -1.22, "Al": -2.93}, "in_equilibrium_with": ["solid V₂O₃ from the Materials Project", "solid YVO₃"]}, "unpaired_electrons": {"+2": 0, "+1": 1, "0": 2, "-1": 3}, "capture_of_a_carrier": {"charge_before": 0, "captures": "hole", "zero_phonon_line_eV": 3.19, "relaxation_energy_eV": 1.03, "mean_phonon_energy_meV": 79, "huang_rhys_factor": 13.1, "classical_barrier_to_nonradiative_capture_eV": 1.13, "emission_peak_if_radiative_eV": 2.16, "emission_width_at_300_K_eV": 0.7}}, "bader_charges": {"method": "Bader's partition of r²SCAN's density in our DFT code, on VASP's structures and spins, in units of e. They are usually much smaller than formal charges.", "by_the_cell's_charge": {"+2": {"guest": 2.44, "atom_that_it_replaces": 2.61, "nearest_neighbours": [{"element": "O", "count": 6, "mean_charge": -1.39, "in_the_perfect_crystal": -1.64}]}, "+1": {"guest": 2.25, "atom_that_it_replaces": 2.61, "nearest_neighbours": [{"element": "O", "count": 6, "mean_charge": -1.47, "in_the_perfect_crystal": -1.64}]}, "0": {"guest": 1.95, "atom_that_it_replaces": 2.61, "nearest_neighbours": [{"element": "O", "count": 6, "mean_charge": -1.53, "in_the_perfect_crystal": -1.64}]}, "−1": {"guest": 1.51, "atom_that_it_replaces": 2.61, "nearest_neighbours": [{"element": "O", "count": 6, "mean_charge": -1.57, "in_the_perfect_crystal": -1.64}]}}}, "second_code": {"method": "Our DFT code repeated the stable states in r²SCAN as single points on VASP's structures and spins, with its own PAW files and its own energies of the elements. It then searched each for a lower electronic state, with the spin free and the atoms held. The structures, the band edges, any change in a larger supercell and any hydrogen-like estimate are taken from the first calculation, so those aren't checked.", "levels_above_valence_band": {"(+2/+1)": {"VASP_eV": 1.88, "dft_eV": 1.91, "difference_as_percent_of_the_gap": 0.4}, "(+1/0)": {"VASP_eV": 3.19, "dft_eV": 3.18, "difference_as_percent_of_the_gap": -0.2}, "(0/−1)": {"VASP_eV": 5.02, "dft_eV": 5.13, "difference_as_percent_of_the_gap": 1.7}}, "formation_energy_from_the_elements_in_mid_gap": {"dft_eV": 1.69, "difference_as_percent": -12.1}, "search_by_charge": {"+2": "It found no state more than 0.05 eV lower.", "+1": "It found no state more than 0.05 eV lower.", "0": "It found no state more than 0.05 eV lower.", "−1": "It found no state more than 0.05 eV lower."}}, "g0w0": {"method": "Our DFT code ran G₀W₀ from r²SCAN, without spin–orbit coupling, on the host's own cell, with a k-mesh of 2×2×2, and on the defect's closed shells, with the supercell's 80 sites and one k-point. A closed shell's quasiparticle gives the level with the atoms held, and our own code corrects that for the cell's size, taking its charge as a point. VASP's energy of the relaxation that follows is added where an electron leaves, and subtracted where one arrives. A level that takes several electrons at once is the mean of its steps. These levels weren't converged in the cell's size or checked against measurements, and a d or f level can depend strongly on the functional from which G₀W₀ starts.", "host's_gap_eV": 7.38, "levels": {"(+2/+1)": {"r²SCAN's_level_as_percent_of_HSE06's_gap": 30, "G₀W₀'s_level_above_its_valence_band_eV": 2.05, "as_percent_of_its_gap": 28, "steps": [{"from_charge": 2, "to_charge": 1, "G₀W₀'s_level_with_the_atoms_held_eV": 2.9, "r²SCAN's_relaxation_energy_eV": 0.85}]}}}}, "HSE06": {"method": {"name": "HSE06 supercell at one k-point, with the atoms relaxed from where r²SCAN left them after a search in PBEsol, and corrected for its size, with r²SCAN's changes of energy in a larger supercell of 160 atoms", "program": "Our DFT code, after the semilocal runs in VASP 6.6.1, with our own scripts for the search, the relaxations and the size correction", "known_error": "As it's run here, against 45 measured levels of 3d metals on a site (19 in Si or Ge), this method was 0.18 eV off on average, or 16% of the gap (101% at worst), where guessing mid-gap is 24% off. Any that it didn't find in the gap (7) count as at its edge. That missed our pass mark, since it often mistook the change from one guest to another. As it's run here, 30 levels of 3d metals were 0.18 eV from measured ones on average, or 21% of their mean depth. Any that it didn't find in the gap (5) count as at its edge. The tests of the method as it's run here weren't blind: the calculation, and our rules for which values count, were refined after results on those cases had been seen, though nothing was fitted to them."}, "values": {"host_band_gap_eV": 6.28, "stable_charges": [2, 1, 0, -1], "transition_levels": [{"charges": "+2/+1", "above_valence_band_eV": 1.31, "below_conduction_band_eV": 4.97}, {"charges": "+1/0", "above_valence_band_eV": 2.77, "below_conduction_band_eV": 3.52}, {"charges": "0/-1", "above_valence_band_eV": 5.07, "below_conduction_band_eV": 1.21}], "capture_of_a_carrier": {"charge_before": 1, "captures": "electron", "zero_phonon_line_eV": 3.52, "relaxation_energy_eV": 1.13, "mean_phonon_energy_meV": 88, "huang_rhys_factor": 12.9, "classical_barrier_to_nonradiative_capture_eV": 1.27, "emission_peak_if_radiative_eV": 2.39, "emission_width_at_300_K_eV": 0.77}}}, "DD-RSH-CAM": {"method": {"name": "DD-RSH-CAM supercell at one k-point, with the atoms relaxed from where r²SCAN left them after a search in PBEsol, and corrected for its size, with r²SCAN's changes of energy in a larger supercell of 160 atoms", "program": "Our DFT code, after the semilocal runs in VASP 6.6.1, with our own scripts for the search, the relaxations and the size correction", "known_error": "As it's run here, against 42 measured levels of 3d metals on a site (19 in Si or Ge), this method was 0.23 eV off on average, or 19% of the gap (89% at worst), where guessing mid-gap is 24% off. Any that it didn't find in the gap (7) count as at its edge. That missed our pass mark, since it often mistook the change from one guest to another. It gave no value for 3 more. As it's run here, 27 levels of 3d metals were 0.44 eV from measured ones on average, or 51% of their mean depth. We count that as a miss. Any that it didn't find in the gap (7) count as at its edge. It gave no value for 3 more, which may be the harder ones. The tests of the method as it's run here weren't blind: the calculation, and our rules for which values count, were refined after results on those cases had been seen, though nothing was fitted to them."}, "values": {"host_band_gap_eV": 8.08, "stable_charges": [2, 1, 0, -1, -2], "transition_levels": [{"charges": "+2/+1", "above_valence_band_eV": 1.56, "below_conduction_band_eV": 6.52}, {"charges": "+1/0", "above_valence_band_eV": 3.31, "below_conduction_band_eV": 4.77}, {"charges": "0/-1", "above_valence_band_eV": 6.18, "below_conduction_band_eV": 1.9}, {"charges": "-1/-2", "above_valence_band_eV": 7.91, "below_conduction_band_eV": 0.17}]}}}, "formation_energy_from_the_elements_in_mid_gap": {"about": "The guest comes from its element at 0 K, and any atom that it replaces returns to its own, so no compound limits their chemical potentials. The Fermi level is in the middle of HSE06's gap, and each method has its own lowest charge there. The elements have r²SCAN's structures and magnetic orders in each method, but for weak moments and moves worth under 0.05 eV, and any change that r²SCAN found in a larger supercell is added in each. Unless it's noted otherwise, the r²SCAN and rev-vdW-DF2 values are VASP's, shifted by our DFT code's difference from it on single points in r²SCAN. The HSE06 value comes from the same code and supercells as its levels, with no dispersion forces. The rev-vdW-DF2 value comes from single points in VASP on r²SCAN's structures and spins, at each charge within 0.5 eV of the lowest in r²SCAN. HSE06's and rev-vdW-DF2's formation energies haven't been checked against measurements. The charge in mid-gap is +1 in r²SCAN, 0 in HSE06, +1 in rev-vdW-DF2. HSE06's value rests on elemental V, and a hybrid is poorly suited to a metal with partly filled d bands. The shift of VASP's values is 0.23 eV downwards.", "r²SCAN": {"program": "VASP, shifted towards our DFT code", "charge": 1, "energy_eV": 1.69}, "HSE06": {"program": "our DFT code", "charge": 0, "energy_eV": 0.84, "by_charge_with_fermi_level_at_valence_band_top_eV": {"+2": -3.24, "+1": -1.93, "0": 0.84, "−1": 5.91}}, "rev-vdW-DF2": {"program": "VASP, shifted towards our DFT code", "charge": 1, "energy_eV": 2.01}, "agreement": {"on_the_sign": "they agree", "spread_eV": 1.17, "spread_as_percent_of_the_mean_size": 77}}, "explaining_quantities": {"about": "These are for the first supercell, and the charges that came out stable, except those whose energy is only an estimate. Each functional relaxes from the last one's structure, and stops once it's predicted to gain under 8 meV more (16 in r²SCAN, after its first step), so distances may be a few hundredths of an Å off its own minimum, or still the last one's. One k-point can split bonds that should be equal, by as much as 6% for a soft centre in a narrow gap, and so a splitting of that size doesn't show a real distortion. A guest's move off its site may be false too. Orbitals are Kohn–Sham ones at the supercell's one k-point, which misses the band edges, and count from that functional's own valence-band top with no correction for the cell's charge, so they aren't transition levels. The nearest atoms needn't all be bonded.", "host_band_edges_on_r²SCAN's_structure_with_the_mean_potentials_aligned": {"r²SCAN": {"valence_band_top_eV": 0.0, "conduction_band_bottom_eV": 5.12}, "HSE06": {"valence_band_top_eV": -0.83, "conduction_band_bottom_eV": 5.42}}, "host_static_permittivity_in_r²SCAN_principal_values": [11.2, 11.2, 11.2], "r²SCAN": {"moments_and_shares": "within VASP's atomic spheres", "nearest_atoms_of_the_replaced_atom_Å": {"O": [1.92, 1.92, 1.92, 1.92, 1.92, 1.92]}, "by_charge": {"+2": {"no_atom_moved_in_this_functional": true, "nearest_atoms_Å": {"O": [1.88, 1.88, 1.88, 1.89, 1.89, 1.89]}, "guest_off_its_site_Å": 0.0, "largest_move_of_a_host_atom_Å": 0.08, "the_cell's_moment_μB": 0, "highest_filled_orbital": {"eV": -0.17, "percent_on_the_guest": 0}, "lowest_empty_orbital": {"eV": 1.62, "percent_on_the_guest": 81}}, "+1": {"no_atom_moved_in_this_functional": true, "nearest_atoms_Å": {"O": [1.93, 1.93, 1.93, 1.93, 1.94, 1.94]}, "guest_off_its_site_Å": 0.0, "largest_move_of_a_host_atom_Å": 0.04, "the_cell's_moment_μB": 1, "moment_on_the_guest_μB": 0.98, "highest_filled_orbital": {"eV": 1.66, "percent_on_the_guest": 81}, "lowest_empty_orbital": {"eV": 2.53, "percent_on_the_guest": 84}}, "0": {"nearest_atoms_Å": {"O": [2.01, 2.01, 2.01, 2.01, 2.04, 2.04]}, "guest_off_its_site_Å": 0.0, "largest_move_of_a_host_atom_Å": 0.12, "the_cell's_moment_μB": 2, "moment_on_the_guest_μB": 1.82, "highest_filled_orbital": {"eV": 2.72, "percent_on_the_guest": 86}, "lowest_empty_orbital": {"eV": 3.69, "percent_on_the_guest": 90}}, "-1": {"nearest_atoms_Å": {"O": [2.11, 2.11, 2.11, 2.11, 2.11, 2.11]}, "guest_off_its_site_Å": 0.0, "largest_move_of_a_host_atom_Å": 0.2, "the_cell's_moment_μB": 3, "moment_on_the_guest_μB": 2.58, "highest_filled_orbital": {"eV": 4.39, "percent_on_the_guest": 89}, "lowest_empty_orbital": {"eV": 5.4, "percent_on_the_guest": 0}}}}, "HSE06": {"moments_and_shares": "Hirshfeld's and Voronoi's, in our DFT code", "nearest_atoms_of_the_replaced_atom_Å": {"O": [1.93, 1.93, 1.92, 1.93, 1.93, 1.93]}, "by_charge": {"+2": {"nearest_atoms_Å": {"O": [1.87, 1.87, 1.87, 1.87, 1.87, 1.87]}, "guest_off_its_site_Å": 0.0, "largest_move_of_a_host_atom_Å": 0.09, "the_cell's_moment_μB": 0, "highest_filled_orbital": {"eV": -0.17, "percent_on_the_guest": 0}, "lowest_empty_orbital": {"eV": 2.94, "percent_on_the_guest": 74}}, "+1": {"nearest_atoms_Å": {"O": [1.92, 1.92, 1.92, 1.92, 1.93, 1.93]}, "guest_off_its_site_Å": 0.0, "largest_move_of_a_host_atom_Å": 0.05, "the_cell's_moment_μB": 1, "moment_on_the_guest_μB": 0.92, "highest_filled_orbital": {"eV": 0.79, "percent_on_the_guest": 64}, "lowest_empty_orbital": {"eV": 4.06, "percent_on_the_guest": 76}}, "0": {"nearest_atoms_Å": {"O": [1.99, 2.0, 2.0, 2.0, 2.02, 2.02]}, "guest_off_its_site_Å": 0.0, "largest_move_of_a_host_atom_Å": 0.1, "the_cell's_moment_μB": 2, "moment_on_the_guest_μB": 1.78, "highest_filled_orbital": {"eV": 2.18, "percent_on_the_guest": 74}, "lowest_empty_orbital": {"eV": 5.7, "percent_on_the_guest": 79}}, "-1": {"nearest_atoms_Å": {"O": [2.1, 2.1, 2.1, 2.1, 2.1, 2.1]}, "guest_off_its_site_Å": 0.0, "largest_move_of_a_host_atom_Å": 0.19, "the_cell's_moment_μB": 3, "moment_on_the_guest_μB": 2.58, "highest_filled_orbital": {"eV": 4.22, "percent_on_the_guest": 81}, "lowest_empty_orbital": {"eV": 6.57, "percent_on_the_guest": 0}}}}, "DD-RSH-CAM": {"moments_and_shares": "Hirshfeld's and Voronoi's, in our DFT code", "nearest_atoms_of_the_replaced_atom_Å": {"O": [1.92, 1.92, 1.92, 1.92, 1.92, 1.92]}, "by_charge": {"+2": {"nearest_atoms_Å": {"O": [1.85, 1.85, 1.85, 1.85, 1.85, 1.85]}, "guest_off_its_site_Å": 0.0, "largest_move_of_a_host_atom_Å": 0.1, "the_cell's_moment_μB": 0, "highest_filled_orbital": {"eV": -0.17, "percent_on_the_guest": 0}, "lowest_empty_orbital": {"eV": 5.06, "percent_on_the_guest": 75}}, "+1": {"nearest_atoms_Å": {"O": [1.92, 1.92, 1.92, 1.92, 1.93, 1.93]}, "guest_off_its_site_Å": 0.0, "largest_move_of_a_host_atom_Å": 0.06, "the_cell's_moment_μB": 1, "moment_on_the_guest_μB": 0.94, "highest_filled_orbital": {"eV": -0.13, "percent_on_the_guest": 8}, "lowest_empty_orbital": {"eV": 6.24, "percent_on_the_guest": 76}}, "0": {"nearest_atoms_Å": {"O": [2.0, 2.0, 2.0, 2.0, 2.02, 2.02]}, "guest_off_its_site_Å": 0.0, "largest_move_of_a_host_atom_Å": 0.1, "the_cell's_moment_μB": 2, "moment_on_the_guest_μB": 1.81, "highest_filled_orbital": {"eV": 1.08, "percent_on_the_guest": 62}, "lowest_empty_orbital": {"eV": 8.27, "percent_on_the_guest": 75}}, "-1": {"nearest_atoms_Å": {"O": [2.11, 2.11, 2.11, 2.11, 2.11, 2.11]}, "guest_off_its_site_Å": 0.0, "largest_move_of_a_host_atom_Å": 0.2, "the_cell's_moment_μB": 3, "moment_on_the_guest_μB": 2.64, "highest_filled_orbital": {"eV": 3.69, "percent_on_the_guest": 82}, "lowest_empty_orbital": {"eV": 8.38, "percent_on_the_guest": 0}}, "-2": {"nearest_atoms_Å": {"O": [2.11, 2.11, 2.11, 2.11, 2.11, 2.12]}, "guest_off_its_site_Å": 0.01, "largest_move_of_a_host_atom_Å": 0.21, "the_cell's_moment_μB": 2, "moment_on_the_guest_μB": 2.6, "highest_filled_orbital": {"eV": 6.18, "percent_on_the_guest": 1}, "lowest_empty_orbital": {"eV": 8.41, "percent_on_the_guest": 0}}}}}, "structure": {"host": {"relaxed_in": "r²SCAN", "relaxed_by": "our DFT code", "cell": {"a": 12.01}, "sites": [["Y", "24c", 0.125, 0, 0.25], ["Al", "16a", 0, 0, 0], ["Al", "24d", 0.375, 0, 0.25], ["O", "96h", 0.0307, 0.0504, 0.649]], "starting_structure": "a measured one from the Crystallography Open Database"}, "defect_in_r²SCAN": {"supercell_vectors_Å": [[6.005, 6.005, -6.005], [6.005, 6.005, 6.005], [6.005, -6.005, -6.005]], "the_16_nearest_atoms_from_the_guest_by_charge_Å": {"+2": [["O", -0.38, 0.56, 1.76], ["O", -0.56, -1.76, 0.38], ["O", 1.76, -0.38, 0.56], ["O", -1.76, 0.38, -0.56], ["O", 0.56, 1.76, -0.38], ["O", 0.38, -0.56, -1.76], ["Al", -3.03, 1.53, 0.02], ["Al", 0.02, -3.03, 1.52], ["Al", -1.52, -0.02, 3.03], ["Al", 1.53, 0.02, -3.03], ["Al", 3.04, -1.52, -0.02], ["Al", -0.02, 3.04, -1.52], ["Y", 0.0, -3.07, -1.53], ["Y", -3.07, -1.52, 0.0], ["Y", -1.53, 0.0, -3.08], ["Y", 1.53, 0.01, 3.08]], "+1": [["O", -1.8, 0.38, -0.59], ["O", 1.8, -0.38, 0.59], ["O", -0.38, 0.6, 1.8], ["O", 0.38, -0.6, -1.8], ["O", -0.6, -1.8, 0.38], ["O", 0.6, 1.8, -0.38], ["Al", -1.52, -0.01, 3.03], ["Al", 0.01, -3.03, 1.52], ["Al", 1.52, 0.01, -3.03], ["Al", 3.03, -1.52, -0.02], ["Al", -3.03, 1.52, 0.01], ["Al", -0.01, 3.03, -1.52], ["Y", 1.51, 0.01, 3.04], ["Y", 3.04, 1.51, 0.01], ["Y", -3.04, -1.51, -0.01], ["Y", -0.01, -3.04, -1.51]], "0": [["O", 0.38, -0.67, -1.86], ["O", -0.38, 0.66, 1.86], ["O", -1.86, 0.37, -0.66], ["O", 1.86, -0.38, 0.66], ["O", 0.68, 1.88, -0.37], ["O", -0.68, -1.88, 0.37], ["Y", -1.5, 0.0, -3.02], ["Y", 3.02, 1.5, 0.0], ["Y", 1.5, 0.0, 3.02], ["Y", -3.02, -1.51, 0.0], ["Y", 0.0, 3.03, 1.5], ["Y", -0.01, -3.03, -1.5], ["Al", 1.51, 0.0, -3.04], ["Al", -1.51, 0.0, 3.04], ["Al", 3.04, -1.51, 0.0], ["Al", -3.04, 1.51, 0.0]], "-1": [["O", -1.94, 0.39, -0.73], ["O", 1.94, -0.39, 0.73], ["O", 0.39, -0.73, -1.94], ["O", -0.73, -1.94, 0.39], ["O", 0.73, 1.94, -0.39], ["O", -0.39, 0.73, 1.94], ["Y", -2.99, -1.49, 0.0], ["Y", 0.0, 2.99, 1.49], ["Y", -1.49, 0.0, -2.99], ["Y", 2.99, 1.49, 0.01], ["Y", 0.0, -2.99, -1.49], ["Y", 1.5, 0.0, 2.99], ["Al", 1.51, -0.01, -3.06], ["Al", -1.51, 0.01, 3.06], ["Al", 3.06, -1.51, 0.01], ["Al", -3.06, 1.51, -0.01]]}}}, "notes": {"on all the methods": ["Charges from +2 to −2 were calculated, in a supercell of 80 atoms whose images lie 10.4 Å apart. There, at one mean-value k-point, away from Γ, VASP relaxed 77 defect structures with PBEsol, and then, with r²SCAN, the best at each charge that the defect held. A relaxation stops, often at its first step in the second functional, once it is predicted to gain under 4 meV more in the first or 8 meV in the second (16 after its first step), and that gain is counted. One that runs out of steps may have up to 50 meV left. The size correction (after Kumagai and Oba) uses a static permittivity of 11.2. Of the structures in PBEsol, 28 began from random distortions on the reported site, at charges of +2, +1, 0, −1 and −2, and six of these came to no usable end. Where PBEsol left other forms near the best there, the lowest few were relaxed in r²SCAN too. That stage found no clearly lower state that is counted. Each of two sites of Al had its own search through the charges. The numbers here are for the site Al1, on which the defect costs least in r²SCAN, to within 0.05 eV, at a charge of 0.", "The levels on the other site are only for information, and are from r²SCAN's energies in the first supercell, counted from HSE06's valence-band top. On Al2 it costs 0.11 eV more in mid-gap, and has (+2/+1) at 2.79 eV; (+1/0) at 3.75 eV; (0/−1) at 5.53 eV.", "Only the nearest neighbours are listed, so longer bonds may be left out.", "An element's sites are numbered in the order in which the structure lists them.", "Every value leaves out spin–orbit coupling, which in r²SCAN hardly changes the host's gap.", "The host was relaxed with its symmetry kept. On a coarser k-mesh that both codes took, VASP's gap with the supercell's PAW files differs from our DFT code's in HSE06 by +0.012 eV (+0.2%).", "DD-RSH-CAM's share of exact exchange comes from the electronic permittivity in r²SCAN, and wasn't made self-consistent. Fitted to the screening in the random-phase approximation on r²SCAN's bands, its inverse range is 1.45 Å⁻¹.", "The search can still miss a lower structure. In 91 settled defects of a random sample, twelve further random starting structures at each charge that they held lowered the least energy at some Fermi level by over 0.1 eV in 11, in r²SCAN's first supercell. The median of those falls was 0.4 eV (17% of the gap), and the largest 1.9 eV. Counting unstable charges too, 27 of 424 states fell by over 0.1 eV. This record's values include no such further random structures.", "To scale any error here, 0.1 eV is 1.6% of this crystal's gap in HSE06. The tests and other runs of ours that the methods' notes cite mostly used earlier builds of the programs."], "on r²SCAN": ["Aligned by the mean electrostatic potential, HSE06's valence-band top lies 0.83 eV below r²SCAN's, and its conduction-band bottom 0.31 eV above r²SCAN's, whose gap is 5.12 eV with the supercell's settings. Unless it is said below, a deep level stays put while those edges move, so its depth changes by that edge's shift.", "With r²SCAN, VASP also relaxed the states that are stable or nearly so in a larger supercell, of 160 atoms whose images lie 12.0 Å apart, and corrected them likewise. That changed their energies by 0.00 eV at +2, 0.00 eV at +1, −0.09 eV at 0 and −0.04 eV at −1. The results include those changes, while the structures and the relaxation that follows a capture are the first cell's. Any other charge takes the change of the nearest one that was repeated. Counting from the valence-band top, the first cell alone gave (+2/+1) at 1.89 eV; (+1/0) at 3.27 eV; (0/−1) at 4.98 eV.", "At a charge of 0 the defect can capture a hole from the valence-band top, which frees 3.19 eV. The atoms then move, by 1.2 amu^½ Å in mass-weighted distance, and give 1.03 eV to phonons, so the emission peaks at 2.16 eV. Of that relaxation, 0.41 eV is the correction for the cell's size, mostly for the ions' polarisation beyond it. The motion and its forces are only those within the cell. By the forces that set off that motion, the phonons' mean energy is 79 meV, and so the Huang–Rhys factor is 13. That makes the band 0.67 eV wide at half its height in the cold, and 0.70 eV at 300 K. The two states' parabolas cross 1.1 eV up, which is the classical barrier to capture without light. Any error in HSE06's gap passes into these energies. Stiff modes rule the phonons' mean energy, so the Huang–Rhys factor is a lower bound. This isn't the light of a transition within V's own d or f shells, which wasn't calculated. The hole is taken from its band's edge, though by this method it first traps itself in this crystal, by 0.66 eV, which would lower the zero-phonon line by as much. In our tests of an earlier version of this method in GaN, emission peaks were 0.15 to 0.9 eV too low, or 4 to 26% of its gap.", "Where V has a partly filled d or f shell, its levels are less sure, since r²SCAN misplaces such a shell.", "O₂ is taken as no richer than at 1000 K and 1 bar, and all else is at 0 K. With the Fermi level less than 3.15 eV above the valence-band top, or less than 1.19 eV below the conduction-band bottom, its energy is below zero, so it would form until it had pushed the Fermi level back.", "HSE06 often makes so wide a gap too narrow, by a few tenths of an eV or, in the widest, by over 2 eV, so levels may lie further from one edge or both than is given, and one just inside the true gap may be missed. The edges' error also passes into the formation energies of charged states, and of those with a shallow or localised carrier.", "The chemical potentials rest on energies at 0 K in r²SCAN, by our DFT code, of the elements, the host and any competing phases, each relaxed within its symmetry and searched for lower magnetic states in small cells. Those phases were picked from lists of known and predicted crystals by earlier calculations and learned potentials' estimates, so one may have been missed. Unmeasured cells that seem to be only the host with a little of the guest weren't counted.", "The formation energy depends only on the difference between the two chemical potentials, and other pairs may give the same."], "on HSE06": ["Our DFT code then relaxed the perfect cell and five of the defect's structures in HSE06, on the same lattice. The perfect cell's atoms moved by up to 0.01 Å, which gained 0.02 eV, and the defect's structures were given the same moves beforehand. The valence-band top and the gap of 6.28 eV are HSE06's by our DFT code for the crystal's own cell, whose atoms were relaxed likewise, but on a k-mesh and with its symmetry kept. That widened the gap by 0.03 eV.", "At each structure's end our DFT code searched for a lower electronic state, with the net spin free. The atoms were held in that search, so it can miss a state that is lower only once they have moved. For the states that count it found none more than 0.03 eV lower.", "With r²SCAN, VASP also relaxed the states that are stable or nearly so in a larger supercell, of 160 atoms whose images lie 12.0 Å apart, and corrected them likewise. That changed their energies by 0.00 eV at +2, 0.00 eV at +1, −0.09 eV at 0 and −0.04 eV at −1. HSE06 wasn't run in that cell, and its energies at those charges are given the same changes. Any other charge takes the change of the nearest one that was repeated.", "As the Fermi level rises through the gap, the defect's charge goes from +2 to +1, then 0, then −1. (+2/+1) lies 1.31 eV above the valence-band top and 4.97 eV below the conduction-band bottom. (+1/0) lies 2.77 eV above the valence-band top and 3.52 eV below the conduction-band bottom. (0/−1) lies 5.07 eV above the valence-band top and 1.21 eV below the conduction-band bottom.", "Counting from the valence-band top, the study from r²SCAN's energies, in HSE06's gap of 6.25 eV on r²SCAN's structure, has (+2/+1) at 1.88 eV; (+1/0) at 3.19 eV; (0/−1) at 5.02 eV.", "At a charge of +2, it has 6 O at 1.87 Å, where Al had 6 O at 1.93 Å. At a charge of 0, with two unpaired electrons and 89% of the atoms' spin on one V, it has 6 O at 2.00 Å, where Al had 6 O at 1.93 Å. At a charge of −1, with three unpaired electrons and 86% of the atoms' spin on one V, it has 6 O at 2.10 Å, where Al had 6 O at 1.93 Å.", "The defect's own relaxation in HSE06 gained 0.04 eV at +2, 0.01 eV at +1, 0.03 eV at 0, 0.01 eV at −1 and 0.04 eV at −2.", "At a charge of +1 the defect can capture an electron from the conduction-band bottom, which frees 3.52 eV. The atoms then move, by 1.2 amu^½ Å in mass-weighted distance, and give 1.13 eV to phonons, so the emission peaks at 2.39 eV. Of that relaxation, 0.43 eV is the correction for the cell's size, mostly for the ions' polarisation beyond it. The motion and its forces are only those within the cell. By the forces that set off that motion, the phonons' mean energy is 88 meV, and so the Huang–Rhys factor is 13. That makes the band 0.74 eV wide at half its height in the cold, and 0.77 eV at 300 K. The two states' parabolas cross 1.3 eV up, which is the classical barrier to capture without light. Any error in HSE06's gap passes into these energies. Stiff modes rule the phonons' mean energy, so the Huang–Rhys factor is a lower bound. This isn't the light of a transition within V's own d or f shells, which wasn't calculated. This hybrid's light, as it's calculated here, wasn't checked against measurement.", "Where V has a partly filled d or f shell, its levels are less sure, since its starting structures and spins come from semilocal functionals, and a hybrid too can misplace such a shell.", "HSE06 often makes so wide a gap too narrow, by a few tenths of an eV or, in the widest, by over 2 eV, so levels may lie further from one edge or both than is given, and one just inside the true gap may be missed."], "on DD-RSH-CAM": ["Our DFT code then relaxed the perfect cell and five of the defect's structures in DD-RSH-CAM, on the same lattice. The perfect cell's atoms moved by up to 0.02 Å, which gained 0.08 eV, and the defect's structures were given the same moves beforehand. The valence-band top and the gap of 8.08 eV are DD-RSH-CAM's by our DFT code for the crystal's own cell, whose atoms were relaxed likewise, but on a k-mesh and with its symmetry kept. That widened the gap by 0.01 eV. DD-RSH-CAM's share of exact exchange falls from 100% at short range to 29% at long range, which is the inverse of the crystal's electronic permittivity, and is half way between at 0.3 Å.", "At each structure's end our DFT code searched for a lower electronic state, with the net spin free. The atoms were held in that search, so it can miss a state that is lower only once they have moved. For the states that count it found none more than 0.03 eV lower.", "With r²SCAN, VASP also relaxed the states that are stable or nearly so in a larger supercell, of 160 atoms whose images lie 12.0 Å apart, and corrected them likewise. That changed their energies by 0.00 eV at +2, 0.00 eV at +1, −0.09 eV at 0 and −0.04 eV at −1. DD-RSH-CAM wasn't run in that cell, and its energies at those charges are given the same changes. Any other charge takes the change of the nearest one that was repeated.", "Counting from the valence-band top, the study from r²SCAN's energies, in HSE06's gap of 6.3 eV, has (+2/+1) at 1.88 eV; (+1/0) at 3.19 eV; (0/−1) at 5.02 eV. That puts (+2/+1) 4.37 eV, (+1/0) 3.06 eV and (0/−1) 1.23 eV below HSE06's conduction-band bottom.", "The defect's own relaxation in DD-RSH-CAM gained 0.12 eV at +2, 0.03 eV at +1, 0.02 eV at 0, 0.01 eV at −1 and 0.07 eV at −2.", "Of that relaxation, 0.44 eV is the correction for the cell's size, mostly for the ions' polarisation beyond it. The motion and its forces are only those within the cell. By the forces that set off that motion, the phonons' mean energy is 89 meV, and so the Huang–Rhys factor is 13. That makes the band 0.77 eV wide at half its height in the cold, and 0.79 eV at 300 K. The two states' parabolas cross 2.7 eV up, which is the classical barrier to capture without light. Any error in DD-RSH-CAM's gap passes into these energies. Stiff modes rule the phonons' mean energy, so the Huang–Rhys factor is a lower bound. This isn't the light of a transition within V's own d or f shells, which wasn't calculated. This hybrid's light, as it's calculated here, wasn't checked against measurement.", "Where V has a partly filled d or f shell, its levels are less sure, since its starting structures and spins come from semilocal functionals, and a hybrid too can misplace such a shell. That near the conduction-band bottom, and at so high a charge, (−1/−2) may not lie in the gap at all, given the error of the correction for the cell's size.", "In the study in r²SCAN, the last electron at a charge of −2 is bound hardly more deeply, if at all, than one that traps itself in the perfect crystal, which gains perhaps 0.25 eV with its self-interaction avoided. So it may belong or pass to the host, and that charge may not be stable. In our tests on oxides of Zn, Cd or main-group metals, DD-RSH-CAM's gap was usually wider than the measured one, in nine of them by 0.7 eV on average. So this gap may be too wide, and levels may lie nearer one edge or both than is given."]}, "run_times": ["HSE06 single point, with a search for lower states, in our DFT code, 2 runs (80 atoms): 205 to 1,542 s each on 8 vCPUs (AMD EPYC, Intel Xeon).", "HSE06 relaxation, with a search for lower states, in our DFT code, 6 runs (80 atoms): 130 to 3,263 s each on 8 vCPUs (AMD EPYC, Intel Xeon).", "HSE06 band edges of the host in our DFT code (80 atoms): 66 s on 16 vCPUs (AMD EPYC).", "HSE06 relaxation of the host's own cell in our DFT code (80 atoms): 94 s on 8 vCPUs (AMD EPYC).", "HSE06 band edges of the host in our DFT code (80 atoms): 434 s on 8 vCPUs (Intel Xeon).", "DD-RSH-CAM single point, with a search for lower states, in our DFT code, 2 runs (80 atoms): 325 to 2,913 s each on 8 vCPUs (AMD EPYC, Intel Xeon).", "DD-RSH-CAM relaxation, with a search for lower states, in our DFT code, 6 runs (80 atoms): 237 to 3,842 s each on 8 vCPUs (AMD EPYC, Intel Xeon).", "DD-RSH-CAM band edges of the host in our DFT code (80 atoms): 80 s on 16 vCPUs (AMD EPYC).", "DD-RSH-CAM relaxation of the host's own cell in our DFT code (80 atoms): 570 s on 8 vCPUs (Intel Xeon).", "DD-RSH-CAM band edges of the host in our DFT code (80 atoms): 540 s on 8 vCPUs (Intel Xeon).", "HSE06 single point of a reference in our DFT code, 2 runs (1 atoms): 11 to 21 s each on 8 vCPUs (AMD EPYC).", "r²SCAN single point, with a search for lower states, in our DFT code, 5 runs (80 atoms): 51 to 640 s each on 8 vCPUs (Intel Xeon).", "r²SCAN single point of a reference in our DFT code, 2 runs (1 atoms): 3 s each on 8 vCPUs (AMD EPYC).", "G₀W₀ of the host in our DFT code (80 atoms): 156 s on 16 vCPUs (Intel Xeon).", "G₀W₀ of a doped supercell in our DFT code (80 atoms): 43 s on 16 vCPUs (AMD EPYC)."]}